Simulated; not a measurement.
{"formula": "Sc3In", "space_group": "P6_3/mmc", "property": "relaxed structure and ground state", "method": {"name": "B3LYP", "program": "dft", "in_general": "The crystal is relaxed with density functional theory in a plane-wave PAW code, using B3LYP, a hybrid functional that was fitted to molecules, with a fifth of exact exchange, with spin. DFT starts from a learned potential's guess (PET-MAD or PET-OMat) where that lies near the starting structure, and from the starting structure too where the guess goes far. A few collinear magnetic orders are tried wherever a moment survives, and the relaxation keeps the starting symmetry unless such an order lowers it. All this is at 0 K, for perfectly ordered crystals, without zero-point energy, spin–orbit coupling, a Hubbard U or long-range dispersion forces. Here r²SCAN relaxes each crystal first and searches its magnetic orders. B3LYP then relaxes it again on a coarser k-mesh, and its energy is corrected to the usual mesh by the change that r²SCAN shows between the two. In HSE06, where we tested it, that leaves an error of about 2 meV per atom in an insulator, and up to 20 in a metal. Where both functionals give a crystal no moments and a gap of over 0.15 eV, and r²SCAN shows that the coarser mesh displaces its structure, that is corrected in the same way.", "caveats": ["In a magnetic alloy or element, B3LYP has several states of the d orbitals, and one of lower symmetry may lie below this one. In our tests in HSE06 one did in four of eight such metals, by 0.04 to 0.21 eV per atom. Opposed spins can themselves lower the symmetry and reach such a state, so the difference between the two orders may be off by as much."]}, "notes": ["In a magnetic alloy or element, B3LYP has several states of the d orbitals, and one of lower symmetry may lie below this one. In our tests in HSE06 one did in four of eight such metals, by 0.04 to 0.21 eV per atom. Opposed spins can themselves lower the symmetry and reach such a state, so the difference between the two orders may be off by as much.", "B3LYP began from r²SCAN's result, and ran on a coarser k-mesh. Its energy is corrected to the usual mesh by the change that r²SCAN shows between the two, which in a metal leaves it uncertain by 5 to 20 meV per atom."], "structure": {"cell": {"a": 6.422, "c": 5.265}, "sites": [["Sc", "6h", 0.8313, 0.6626, 0.25], ["In", "2c", "1/3", "2/3", 0.25]], "relaxed_in": "B3LYP", "starting_structure": "a measured one from the Crystallography Open Database", "before_relaxation": {"space_group": "P6_3/mmc", "cell": {"a": 6.421, "c": 5.183}, "sites": [["Sc", "6h", 0.833, 0.666, 0.25], ["In", "2c", "1/3", "2/3", 0.25]]}}, "values": {"volume_Å3_per_atom": 23.5, "density_g_per_cm3": 4.41, "formation_energy_eV_per_atom": -0.329, "band_gap_eV": 0.0, "magnetic_order": "ferromagnetic", "net_spin_moment_μB_per_formula_unit": 1.51, "largest_atomic_spin_moment_μB": 0.37}, "measured": ["Measured at an unlisted temperature: a = 6.421 Å and c = 5.183 Å (Compton and Matthias, Acta Crystallographica 15, 94, 1962; COD 2310365). The relaxed volume is 1.6% larger. In the measured cell, the relaxed fractional coordinates put every atom within 0.02 Å of its measured place."], "notes_on_the_results": {"notes": ["Relaxed Sc₃In: space group P6_3/mmc, 8 atoms in the primitive cell, 23.50 Å³ per atom, 4.41 g/cm³", "Neighbours: Sc has 8 Sc (2 at 3.17, 4 at 3.23 and 2 at 3.25 Å) and 4 In at 3.21 Å [anticuboctahedron]. In has 12 Sc at 3.21 Å [anticuboctahedron].", "Formation energy: −0.329 eV per atom, from hcp Sc (space group P6_3/mmc, ferromagnetic in the lowest state that our search found in B3LYP, unlike the real metal) and tetragonal In (space group I4/mmm).", "Magnetism: ferromagnetic, with a net moment of 1.51 μB per formula unit (μ₀M = 0.188 T). The moments within atomic spheres, whose radii are about 0.4 of each atom's shortest bond and so grow with it, are Sc 0.37, In −0.04 μB. r²SCAN searched the magnetic orders from ten collinear starts, and its best with opposed spins was then relaxed in B3LYP too. In B3LYP that lies 7.0 meV per Sc above parallel spins, give or take 27 on these k-meshes, which is too little to rank them. In r²SCAN itself, the best order with opposed spins lies 12.0 meV per Sc above parallel spins.", "r²SCAN had relaxed the crystal to 23.14 Å³ per atom.", "Band gap (B3LYP): none, so it is a metal."]}, "run_times": {"this_calculation": ["r²SCAN single point, 11 runs: from 6 s (8 atoms, 252 k-points, light settings) to 50 s (8 atoms, 252 k-points, spin-polarised, light settings) on 4 vCPUs, summing to 3.1 min.", "r²SCAN single point, 6 runs (16 atoms, spin-polarised): from 7 s (126 k-points, light settings) to 24 s (320 k-points) on 16 vCPUs, summing to 1.7 min.", "r²SCAN relaxation (8 atoms, 252 k-points, spin-polarised, 5 steps): 30 s on 4 vCPUs (Intel Xeon 6975P-C).", "r²SCAN relaxation, 2 runs (16 atoms, 108 k-points, spin-polarised, 5 steps): 15 to 49 s each on 16 vCPUs.", "r²SCAN single point (8 atoms, 252 k-points, spin-polarised, light settings): 29 s on 4 vCPUs (AMD EPYC).", "r²SCAN single point (16 atoms, 126 k-points, spin-polarised, light settings): 47 s on 16 vCPUs (Intel Xeon).", "B3LYP single point, 2 runs (spin-polarised): 4.3 min (8 atoms, 80 k-points) and 16 min (16 atoms, 40 k-points) on 16 vCPUs.", "B3LYP relaxation, 2 runs (spin-polarised, 4 steps): 5.3 min (8 atoms, 80 k-points) and 34 min (16 atoms, 40 k-points) on 16 vCPUs.", "Together these used 17 vCPU-hours."]}}